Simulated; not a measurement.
{"formula": "LaMg2Ag4", "space_group": "I4/mmm", "property": "electric field gradients and quadrupole couplings", "method": {"name": "r²SCAN", "program": "dft", "known_error": "In our tests on 74 crystals, 83 quadrupole couplings of various elements lay typically 10% from the measured ones, and within 25% four times in five, though small ones can be far off."}, "notes": ["The gradients are for atoms at rest. Vzz is the tensor's principal value of largest size. A coupling is the size of eQVzz/h, for the isotope's tabulated quadrupole moment Q (Stone, IAEA, INDC(NDS)-0833, 2021)."], "caution": "Some of these results are doubtful; see the notes after them.", "structure": {"cell": {"a": 7.179, "c": 5.658}, "sites": [["La", "2a", 0, 0, 0], ["Mg", "4d", 0, 0.5, 0.25], ["Ag", "8h", 0.3063, 0.3063, 0]], "relaxed_in": "r²SCAN", "starting_structure": "a calculated one from the Open Quantum Materials Database"}, "values": {"sites": {"La": {"Vzz_1e21_V_per_m2": -1.74, "asymmetry": 0.0, "Vzz_axis": "along c", "isotope": "139La", "quadrupole_coupling_size_MHz": 8.66, "highest_NQR_line_MHz": 1.86}, "Mg": {"Vzz_1e21_V_per_m2": 0.1, "asymmetry": 0.0, "isotope": "25Mg", "quadrupole_coupling_size_MHz": 0.497, "highest_NQR_line_MHz": 0.149}, "Ag": {"Vzz_1e21_V_per_m2": 5.88, "asymmetry": 0.29}}}, "ground_state": {"method": "r²SCAN", "program": "dft", "energy_above_hull_meV_per_atom": 0, "magnetic_order": "none"}, "notes_on_the_results": {"notes": ["At La, a coarser mesh of k-points changes the gradient by 7%.", "At Mg and Ag, a coarser mesh of k-points may change the gradient by up to a quarter, or by 0.04 × 10²¹ V/m² where it is small."]}, "run_times": {"this_property": ["r²SCAN single point with electric field gradients (7 atoms, 2,560 k-points): 11 s on 16 vCPUs (AMD EPYC).", "r²SCAN single point with electric field gradients (7 atoms, 11×11×11 k-mesh): 25 s on 4 vCPUs (AMD EPYC).", "Together these used 4.6 vCPU-minutes."]}}